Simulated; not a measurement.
{"formula": "Cs3Pb2PaTe6", "space_group": "C2/m", "property": "band gap", "method": {"name": "HSE06, without phonons or spin–orbit coupling, but for the values that name the coupling", "program": "dft", "known_error": "In our three tests on gaps that end in an empty f level, HSE06 without spin–orbit coupling lay 0 to 1.1 eV above the measured optical gap."}, "notes": ["HSE06's band edges were sought on its k-mesh, at points where the ground state's bands lie at or near their edges, and where its own levels pointed to a narrower gap. So a place that symmetry doesn't fix is usually taken from those bands, and is only rough.", "The change that spin–orbit coupling makes to the gap is from HSE06 made self-consistent with it.", "Coordinates of k are in the reciprocal axes of the conventional cell.", "The remaining notes are on the crystal's structure and ground state.", "Few compounds of Pa have been made, so a missing competing phase is likelier than usual."], "values": {"band_gap_eV": 1.99, "gap_type": "indirect, but nearly direct", "valence_top_at": "near k = (0.06, 0, −0.34)", "conduction_bottom_at": "zone-boundary point k = (0.5, 0.5, 0)", "least_direct_gap_eV": 2.01, "least_direct_gap_at": "zone-boundary point k = (0, 0, 0.5)", "band_gap_with_spin_orbit_eV": 1.82, "least_direct_gap_with_spin_orbit_eV": 1.83}, "structure": {"cell": {"a": 8.096, "b": 13.961, "c": 9.125, "beta": 106.93}, "sites": [["Cs", "2a", 0, 0, 0], ["Cs", "4g", 0, 0.3225, 0], ["Pb", "4h", 0, 0.1648, 0.5], ["Pa", "2d", 0, 0.5, 0.5], ["Te", "4i", 0.2567, 0, 0.6978], ["Te", "8j", 0.2188, 0.3444, 0.6919]], "relaxed_in": "r²SCAN+rVV10", "starting_structure": "a calculated one from the Alexandria database"}, "ground_state": {"method": "r²SCAN+rVV10", "program": "dft", "energy_above_hull_meV_per_atom": 0, "band_gap_eV": 1.3, "band_gap_with_spin_orbit_eV": 1.12, "magnetic_order": "none"}, "run_times": {"this_property": ["HSE06 single point with band energies (12 atoms, 36 k-points, bands at 7 k-points): 2.9 min on 32 vCPUs (Intel Xeon).", "HSE06 single point with band energies (12 atoms, 8 k-points, bands at 5 k-points): 3.0 min on 16 vCPUs (AMD EPYC).", "HSE06+SOC single point with band energies (12 atoms, 8 k-points, bands at 5 k-points): 6.2 min on 32 vCPUs (Intel Xeon).", "Together these used 5.7 vCPU-hours."]}}